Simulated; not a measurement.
{"formula": "MnCu15Au4", "space_group": "P4/mmm", "property": "Mössbauer parameters", "of": {"nucleus": "197Au"}, "method": {"name": "r²SCAN", "program": "dft", "known_error": "Those of linear gold(I) were 11 to 38% too small, and those of square-planar gold(III) up to 1.9 mm/s off, most of all where the measured one is near zero. These runs use the DFT code's usual PAW data, as the ground state did."}, "notes": ["The hyperfine field rests on the calculated magnetic order, leaves out its orbital and dipolar parts, which can be as large, and isn't given as a value. It has hardly been tested at this nucleus, and may be several times off.", "Spin–orbit coupling is left out, which can move the gradients at and beside Au. In our tests it moved some heavy elements' by next to nothing, and Bi's in Bi₂Se₃ by over half.", "The gradients are those of the magnetic state, whose order, uneven filling of the orbitals or slight distortion can give a site a gradient or an asymmetry that the structure's symmetry forbids.", "The line was fitted to shifts from −1.47 to +2.45 mm/s, so one outside that range may be further off.", "The remaining notes are on the crystal's structure and ground state.", "r²SCAN can give a metal moments that are too large, or that the real one lacks, and can choose the wrong order."], "caution": "Some of these results are doubtful; see the notes after them.", "values": {"sites": {"Au1": {"isomer_shift_mm_per_s": null, "quadrupole_splitting_mm_per_s": -0.15, "contact_hyperfine_field_T": null}, "Au2": {"isomer_shift_mm_per_s": null, "quadrupole_splitting_mm_per_s": -0.07, "contact_hyperfine_field_T": null}}}, "structure": {"cell": {"a": 3.716, "c": 18.654}, "sites": [["Mn", "1a", 0, 0, 0], ["Cu", "1c", 0.5, 0.5, 0], ["Cu", "2e", 0, 0.5, 0.5], ["Cu", "2h", 0.5, 0.5, 0.1972], ["Cu", "2h", 0.5, 0.5, 0.399], ["Cu", "4i", 0, 0.5, 0.096], ["Cu", "4i", 0, 0.5, 0.2984], ["Au", "2g", 0, 0, 0.1978], ["Au", "2g", 0, 0, 0.3993]], "relaxed_in": "r²SCAN", "starting_structure": "a calculated one from the Alexandria database"}, "ground_state": {"method": "r²SCAN", "program": "dft", "energy_above_hull_meV_per_atom": 25, "magnetic_order": "antiferromagnetic"}, "notes_on_the_results": {"notes": ["The parameters are for atoms at rest. Velocities are for the γ ray of 77.3 keV. The splitting has the sign of eQVzz, for the ground level's tabulated quadrupole moment Q of +547 mb (Stone, IAEA, INDC(NDS)-0833, 2021). A site's number counts its element's sites in the structure's order.", "At Au1 the isomer shift comes out as +2.75 mm/s.", "At Au1, a coarser mesh of k-points changes the quadrupole splitting by 0.04 mm/s.", "So its gradient, in 10²¹ V/m², isn't given as a value: Vzz = −1.45 along c and η = 0.", "At Au1 the calculation gives a contact hyperfine field of size 17.5 T.", "At Au2 the isomer shift comes out as +2.70 mm/s.", "At Au2, a coarser mesh of k-points changes the quadrupole splitting by 0.05 mm/s.", "So its gradient, in 10²¹ V/m², isn't given as a value: Vzz = −0.67 along c and η = 0.", "At Au2 the calculation gives a contact hyperfine field of size 2.1 T.", "By Löwdin's projections in the DFT code, Au1's d orbitals hold 9.74 electrons, and dxy + dx²−y² − (dxz + dyz)/2 − dz² is 0.00, with z along the axis of Vzz; Au2's d orbitals hold 9.73 electrons, and dxy + dx²−y² − (dxz + dyz)/2 − dz² is 0.00, with z along the axis of Vzz. These counts move charge from anions to cations, so they compare only between sites with like neighbours, and to about 0.03 electron. A positive imbalance makes Vzz more positive, but uneven p orbitals, which aren't counted, often outweigh it.", "The isomer shift is against a source in Pt, from the density at the nucleus by a straight line that is fitted to the measured shifts of 12 sites. It misses those by nearly a fifth of their range, so the shift isn't given as a value."]}, "run_times": {"this_property": ["r²SCAN single point with electric field gradients (40 atoms, 196 k-points, spin-polarised): 4.8 min on 16 vCPUs (Intel Xeon).", "r²SCAN single point with electric field gradients on a coarser k-mesh as a check (40 atoms, 128 k-points, spin-polarised): 2.0 min on 16 vCPUs (Intel Xeon).", "r²SCAN single point (40 atoms, 450 k-points, spin-polarised): 12 min on 16 vCPUs (Intel Xeon).", "Together these used 4.9 vCPU-hours."]}}